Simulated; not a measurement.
{"formula": "Co3Pt", "space_group": "I4/mmm", "property": "magnetocrystalline anisotropy and orbital moments", "method": {"name": "r²SCAN with spin–orbit coupling, in the projected form, by second variation, summed by tetrahedra, without the spins' canting", "program": "dft", "known_error": "On 20 ferromagnetic metals in our tests, given their measured structures and orders, it had the measured easy direction for 16 and the anisotropy constant within a factor of two for 10, but another order can reverse its sign. r²SCAN has no unique form for spins that can tilt. On 60 random magnets with small cells, in the DFT code but with smearing, older PAW data and coarser k-meshes, the spin–orbit part in its multicollinear form, which we trust less, differed from the projected form's by a median of 21%, and had the other sign for 6."}, "notes": ["The anisotropy field is 2K/M, the magnetic hardness is √(K/μ₀M²), and the bound on the energy product is for a coercivity as large as that field.", "With so heavy an element, second variation can be a third off a self-consistent result.", "The anisotropy is for 0 K, and includes the dipolar energy. We haven't tested the orbital moments against measurements.", "An element's sites are numbered as they come in the structure.", "The remaining notes are on the crystal's structure and ground state.", "r²SCAN puts the magnetic metals Cr, Fe and Co too low in energy beside many of their compounds, so one that has been made can seem unstable, most of all where that element is among its competing phases.", "r²SCAN can give a metal moments that are too large, or that the real one lacks, and can choose the wrong order."], "caution": "The crystal's structure or ground state is in some doubt; see the notes after the results.", "values": {"anisotropy_constant_MJ_per_m3": 1.42, "anisotropy_energy_meV_per_magnetic_atom": 0.14, "easy_axis": "c", "direction_is_clear_of_the_k_point_error": true, "anisotropy_field_T": 2.4, "magnetic_hardness_parameter": 0.89, "bound_on_the_energy_product_kJ_per_m3": 452, "spin_magnetisation_T": 1.51, "orbital_moments_μB": {"spins along c": {"Co1": 0.075, "Co2": 0.078, "Co3": 0.081, "Pt": 0.09}, "spins along a": {"Co1": 0.076, "Co2": 0.077, "Co3": 0.075, "Pt": 0.096}}}, "measured": ["Measured on Co3Pt (hcp, P63/mmc): magnetic anisotropy constant 2 MJ/m³ (uniaxial Ku, rounded to one digit).", "Measured on Co3Pt (phase not stated): magnetic anisotropy constant 2 MJ/m³ (K1).", "Measured on Co3Pt (hexagonal, P63/mmc): magnetic anisotropy constant 2.1 MJ/m³ (298 K).", "Measured on Co3Pt (phase not stated): saturation magnetisation 1.382 T.", "Measured on Co3Pt (phase not stated): saturation magnetisation 1.382 T (chemically ordered).", "Measured on Co3Pt (hexagonal, P63/mmc): saturation magnetisation 1.382 T."], "structure": {"cell": {"a": 3.665, "c": 14.466}, "sites": [["Co", "4c", 0, 0.5, 0], ["Co", "4d", 0, 0.5, 0.25], ["Co", "4e", 0, 0, 0.1245], ["Pt", "4e", 0, 0, 0.3746]], "relaxed_in": "r²SCAN", "starting_structure": "a calculated one from the Alexandria database"}, "ground_state": {"method": "r²SCAN", "program": "dft", "energy_above_hull_meV_per_atom": 45, "magnetic_order": "ferromagnetic"}, "notes_on_the_results": {"notes": ["Spin–orbit coupling is added to the collinear state by second variation. In r²SCAN the spin moments within atomic spheres are Co1 2.11, Co2 2.10, Co3 2.03, Pt 0.37 μB. The magnetic atoms are taken to be those of Co1, Co2 and Co3.", "The easy axis is c. Spins at right angles to it, along a, cost 0.144 meV per magnetic atom more, so K = 1.42 MJ/m³, to within about 0.08 from the k-points and how they are summed.", "In meV per magnetic atom, the energy along a less that along c is made of +0.148 from spin–orbit coupling in second variation with smearing, −0.004 from removing the smearing and −0.001 from the dipolar fields between the atoms (without a sample's shape). Half the change in each element's spin–orbit energy is Co +0.007, Pt +0.139. That splits what two elements cause together equally between them, and would add up to the first part if second order were exact.", "Orbital moments are means over a site's atoms, projected on orthogonalised (Löwdin) atomic orbitals, in second variation, and positive where parallel to the atom's spin.", "The dipolar part is summed over the spin density of the run without spin–orbit coupling. It leaves out each atom's field on itself, taking an atom to be all the points that lie nearest to it.", "In its projected form, r²SCAN sees the spin density only along the direction that is being tested, so a tilt of the spins away from that direction has no exchange field. Symmetry lets the spins cant when they lie along some of these directions. The projected form leaves out the energy of that canting, which can exceed the whole anisotropy, and reverse its sign.", "The finest k-mesh has 13,824 points. The directions' energies are summed on it by tetrahedra, which have no smearing but converge more slowly with the k-mesh. The density, the spin and orbital moments and the elements' shares have a Gaussian smearing of 0.1 eV. The PAW data and the cutoff, of 627 eV, are the defaults of the DFT code.", "The remaining notes are on the crystal's structure and ground state.", "The crystal lies 45 meV per atom above another structure of this formula, one from the Materials Project in space group P6_3/mmc."]}, "run_times": {"this_property": ["r²SCAN single point (8 atoms, 512 k-points, spin-polarised): 55 s on 4 vCPUs (Intel Xeon).", "NumPy and SciPy, dipolar sum over the spin density: 5 s on 4 vCPUs (Intel Xeon).", "r²SCAN single point with force-theorem magnetic anisotropy, continued from the converged state, 3 runs (8 atoms, 512 k-points, spin-polarised): from 70 s to 7.5 min (13,824-point k-mesh for the non-self-consistent bands) on 4 vCPUs (Intel Xeon), summing to 12 min.", "Together these used 54 vCPU-minutes."]}}